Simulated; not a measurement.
{"formula": "Ba3MnSb2O9", "space_group": "C2/c", "property": "orbital make-up of the electronic states", "method": {"name": "r²SCAN+U (U = 1.7 eV on Mn), with Löwdin's projections of the states", "program": "our DFT code", "known_error": "In our tests on eleven compounds of Cr to Ni, VASP's U, which acts on other orbitals than our DFT code's, gave the d states 1 to 9 points more of the valence edge, in one made the lowest empty state another band's, and moved the d states' centre up by up to 0.4 eV and the anion's p down by up to 0.6 in the five where those were compared, while another choice of orbitals often changes a share by 10 to 60% of itself."}, "notes": ["Our DFT code projects the states on free atoms' orbitals, made orthogonal by Löwdin's method, and our own script averages over energy, so counts and shares are approximate.", "A shell's centre is the mean energy of the middle 80% of its filled states, over all its element's atoms, and its marks are the means around their 10% and 90% points. Its count includes its share of the bonds, so a formally empty shell has one too.", "What a shell has below the lowest energy that is counted, as in the 2s bands of N, O and F, is left out, so its count can be short.", "Energies are from the valence-band top, and states are counted down to −12 eV, or −17 for Ba 5p and Sb 5s. A shell may have gaps between its marks, so its centre is a mean and needn't be a level. Weight in a distant band can pull a mark far out, and the centre too.", "The U lowers the filled states of the shell that it acts on and raises the empty ones, so these figures depend on its size.", "The shares of the highest filled and the lowest empty state are means over any states that are degenerate with them. Those within 0.3 eV can differ, since a flatter band nearby can outweigh that state.", "The empty d shell of Ba is projected on for the shares, and not for the counts.", "The d shell of Ba is wide enough to take in part of the neighbours' states, so its weight in the filled states can be too high.", "These states are calculated without spin–orbit coupling, which would split Ba 5p and Sb 5p.", "The remaining notes are on the crystal's structure and ground state.", "In our tests on oxides of divalent Mn or Ni, the gap in r²SCAN with a U was mostly too narrow, by up to 1.8 eV.", "r²SCAN+U can choose the wrong magnetic order, or give one to a crystal that really has none."], "caution": "Some of these results are doubtful; see the notes after them.", "values": {"filled_shells": {"Ba 5p": {"electrons_per_atom": 5.9, "centre_eV": -11.99, "lower_mark_eV": -12.2, "upper_mark_eV": -11.4}, "Mn 3d": {"electrons_per_atom": 5.1, "centre_eV": -2.22, "lower_mark_eV": -4.6, "upper_mark_eV": -0.3}, "Sb 5s": {"electrons_per_atom": 0.7, "centre_eV": -8.87, "lower_mark_eV": -9.3, "upper_mark_eV": -7.5}, "Sb 5p": {"electrons_per_atom": 1.1, "centre_eV": -5.53, "lower_mark_eV": -6.2, "upper_mark_eV": -4.0}, "O 2p": {"electrons_per_atom": 5.2, "centre_eV": -3.22, "lower_mark_eV": -6.1, "upper_mark_eV": -1.8}}, "shares_within_0.3_eV_of_the_valence_band_top_percent": {"Mn 3d": 56, "O 2p": 35, "Sb 5p": 2, "Sb 5s": 1, "Ba 5d": 1, "the rest": 5}, "shares_within_0.3_eV_of_the_conduction_band_bottom_percent": {"Sb 5s": 25, "O 2p": 23, "Ba 5d": 1, "the rest": 50}, "shares_of_the_highest_filled_state_percent": {"Mn 3d": 55, "O 2p": 38, "Sb 5p": 2, "the rest": 5}, "shares_of_the_lowest_empty_state_percent": {"Sb 5s": 24, "O 2p": 20, "Ba 5d": 1, "the rest": 55}}, "structure": {"cell": {"a": 5.917, "b": 10.242, "c": 14.63, "beta": 90.76}, "sites": [["Ba", "4e", 0, 0.0014, 0.25], ["Ba", "8f", 0.0052, 0.333, 0.5889], ["Mn", "4a", 0, 0, 0], ["Sb", "8f", 0.0087, 0.3337, 0.1526], ["O", "4e", 0, 0.4813, 0.25], ["O", "8f", 0.0188, 0.171, 0.0858], ["O", "8f", 0.2245, 0.4144, 0.4219], ["O", "8f", 0.2209, 0.2602, 0.2555], ["O", "8f", 0.2382, 0.0855, 0.9076]], "relaxed_in": "r²SCAN+U (U = 1.7 eV on Mn)", "starting_structure": "a calculated one from the Materials Project"}, "ground_state": {"method": "r²SCAN+U", "program": "our DFT code", "energy_above_hull_meV_per_atom": 0, "magnetic_order": "antiferromagnetic"}, "notes_on_the_results": {"notes": ["The highest energy at which Ba 5p holds most of the states is −11.69 eV, and the next band begins 2.20 eV above that.", "The rest of the states lies in shells that aren't named, such as most elements' outer s, or in no orbital, as between the atoms. At the conduction-band bottom it is so large that the named shells are a poor description. Most metals' empty p shells aren't projected on, so their neighbours' counts and shares take in part of that weight.", "The remaining notes are on the crystal's structure and ground state.", "A non-collinear magnetic order, of which none was calculated, is likely to be lower."]}, "run_times": {"this_property": ["Our DFT code, r²SCAN+U single point with density of states, 2 runs (60 atoms, 45 k-points, 240-point k-mesh for the density of states, spin-polarised): 9.4 to 9.9 min each on 16 vCPUs (AMD EPYC).", "Of these, the runs added for the analysis of the shells (methods run: r²SCAN+U) used 2.5 vCPU-hours.", "Of these, the runs added for the analysis of the band edges (methods run: r²SCAN+U) used 2.6 vCPU-hours.", "A calculation may also rest on runs that weren't added for it."]}}